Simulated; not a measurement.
{"formula": "Rb6HgO2", "space_group": "P-31m", "property": "electric field gradients and quadrupole couplings", "method": {"name": "r²SCAN+rVV10", "program": "dft", "known_error": "These runs use's own PAW data, which differ from the ground state's."}, "notes": ["The gradients are for atoms at rest. Vzz is the tensor's principal value of largest size. A coupling is the size of eQVzz/h, for the isotope's tabulated quadrupole moment Q (Stone, IAEA, INDC(NDS)-0833, 2021).", "Spin–orbit coupling is left out, which can move the gradients at and beside Hg. In our tests it moved some heavy elements' by next to nothing, and Bi's in Bi₂Se₃ by over half.", "We haven't compared a gradient at Hg with measurement, so the known error doesn't cover it."], "caution": "Some of these results are doubtful; see the notes after them.", "values": {"sites": {"Rb": {"Vzz_1e21_V_per_m2": 9.23, "asymmetry": 0.42, "isotope": "87Rb", "quadrupole_coupling_size_MHz": 29.8, "highest_NQR_line_MHz": 15.3}, "Hg": {"Vzz_1e21_V_per_m2": 9.05, "asymmetry": 0.0, "Vzz_axis": "along c", "isotope": "201Hg", "quadrupole_coupling_size_MHz": 84.7, "highest_NQR_line_MHz": 42.4}, "O": {"Vzz_1e21_V_per_m2": -0.54, "asymmetry": 0.0, "isotope": "17O", "quadrupole_coupling_size_MHz": 0.332, "highest_NQR_line_MHz": 0.1}}}, "structure": {"cell": {"a": 7.301, "c": 7.963}, "sites": [["Rb", "6k", 0.397, 0, 0.3033], ["Hg", "1a", 0, 0, 0], ["O", "2d", "1/3", "2/3", 0.5]], "relaxed_in": "r²SCAN+rVV10", "starting_structure": "a calculated one from the Alexandria database"}, "ground_state": {"method": "r²SCAN+rVV10", "program": "dft", "energy_above_hull_meV_per_atom": 54, "magnetic_order": "none"}, "notes_on_the_results": {"notes": ["At Rb and O, a coarser mesh of k-points may change the gradient by up to a quarter, or by 0.04 × 10²¹ V/m² where it is small."]}, "run_times": {"this_property": ["r²SCAN+rVV10 single point with electric field gradients (9 atoms, 11×11×11 k-mesh): 45 s on 4 vCPUs (Intel Xeon).", "r²SCAN+rVV10 single point with electric field gradients on a coarser k-mesh as a check (9 atoms, 648 k-points): 24 s on 4 vCPUs (Intel Xeon).", "Together these used 4.6 vCPU-minutes."]}}